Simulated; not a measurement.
{"series": "X–H → bare X + H on a nearby anion (X is the site's own atom), at the dangling bond that H159 leaves in a stack of Si₃N₄ on the polar faces of Al₀.₂₅Ga₀.₇₅N, and in stacks of the same bonding, by the channel's share of Al", "what_changes": "the channel's share of Al", "about": "These values are gathered from the members' own records, and the series may have further members that aren't given here. A pair of members is compared in the methods that have both. The methods disagree on it if two put it in opposite orders, each by more than any stated margin, and it's otherwise too close to tell if one is within that margin. Signs are counted likewise. A percentage is null where the mean size is within the margin. Agreement between methods doesn't show that they're right.", "quantities": [{"quantity": "the barrier from the start, in eV", "methods_and_checks": ["Plane-wave PAW DFT, with waves that fade out about a cutoff of 510 eV and end at 561, the one k-point (¼, ¼, ¼) and 0.01 eV of Gaussian smearing. A learned potential proposed each route, and r²SCAN and HSE06 each relaxed its ends and its elastic band, unless a member's note says otherwise. The other hybrids are single points on HSE06's path, and the other functionals on r²SCAN's. Each member has its own lowest route, so the partner atoms can differ, as well as what the series changes. A route has a start and an end. Each is this route's own local minimum, with the reactants or the products side by side, and their lowest form can lie well under it. Against 10 measured activation energies of H₂'s reaction with dangling bonds and of the H's loss, with zero-point terms, HSE06 was 0.35 eV off on average (16% of their size). That missed our marks, but beat predicting no change between like cases. The others' mean misses were: HISS 0.36 eV (17%), r²SCAN 0.39 eV (18%). At the Si and Ge of a channel, its barriers counted from H₂ in the gas were on average 0.33 eV too low (21%), and its energies to free an H atom 0.48 eV too high (18%). Some of the measured barriers count from H₂ dissolved in the oxide, which could move that first error by 0.1 eV (6%) either way. Those are all in Si, SiGe, SiC or SiO₂, and no other material's, passivant's or step's energy was checked."], "members": [{"member": "0%: a dangling bond on Ga, backed by three N, with GaN", "HSE06": 1.65, "HISS": 1.96, "r²SCAN": 1.57, "RPBE": 1.28}, {"member": "25%: a dangling bond on Al, backed by three N, with Al₀.₂₅Ga₀.₇₅N", "HSE06": 2.26, "HISS": 2.6, "r²SCAN": 2.25, "RPBE": 1.96}], "agreement": {"margin": 0.05, "all methods": {"on_each_member's_sign": {"agree": 2, "disagree": 0}, "on_each_pair's_order": {"agree": 1, "disagree": 0}}, "HISS against HSE06": {"on_each_member's_sign": {"agree": 2, "disagree": 0}, "on_each_pair's_order": {"agree": 1, "disagree": 0}, "mean_difference": 0.325, "mean_absolute_difference_as_percent_of_the_mean_size": 16.6, "mean_absolute_difference_in_changes_between_members_as_percent_of_their_mean_size": 4.9}, "r²SCAN against HSE06": {"on_each_member's_sign": {"agree": 2, "disagree": 0}, "on_each_pair's_order": {"agree": 1, "disagree": 0}, "mean_difference": -0.045, "mean_absolute_difference_as_percent_of_the_mean_size": 2.3, "mean_absolute_difference_in_changes_between_members_as_percent_of_their_mean_size": 11.5}, "RPBE against HSE06": {"on_each_member's_sign": {"agree": 2, "disagree": 0}, "on_each_pair's_order": {"agree": 1, "disagree": 0}, "mean_difference": -0.335, "mean_absolute_difference_as_percent_of_the_mean_size": 17.1, "mean_absolute_difference_in_changes_between_members_as_percent_of_their_mean_size": 11.5}}}, {"quantity": "the reverse barrier, in eV", "methods_and_checks": ["Plane-wave PAW DFT, with waves that fade out about a cutoff of 510 eV and end at 561, the one k-point (¼, ¼, ¼) and 0.01 eV of Gaussian smearing. A learned potential proposed each route, and r²SCAN and HSE06 each relaxed its ends and its elastic band, unless a member's note says otherwise. The other hybrids are single points on HSE06's path, and the other functionals on r²SCAN's. Each member has its own lowest route, so the partner atoms can differ, as well as what the series changes. A route has a start and an end. Each is this route's own local minimum, with the reactants or the products side by side, and their lowest form can lie well under it. Against 10 measured activation energies of H₂'s reaction with dangling bonds and of the H's loss, with zero-point terms, HSE06 was 0.35 eV off on average (16% of their size). That missed our marks, but beat predicting no change between like cases. The others' mean misses were: HISS 0.36 eV (17%), r²SCAN 0.39 eV (18%). At the Si and Ge of a channel, its barriers counted from H₂ in the gas were on average 0.33 eV too low (21%), and its energies to free an H atom 0.48 eV too high (18%). Some of the measured barriers count from H₂ dissolved in the oxide, which could move that first error by 0.1 eV (6%) either way. Those are all in Si, SiGe, SiC or SiO₂, and no other material's, passivant's or step's energy was checked."], "members": [{"member": "0%: a dangling bond on Ga, backed by three N, with GaN", "HSE06": 0.33, "HISS": 0.42, "r²SCAN": 0.28, "RPBE": 0.21}, {"member": "25%: a dangling bond on Al, backed by three N, with Al₀.₂₅Ga₀.₇₅N", "HSE06": 0.1, "HISS": 0.14, "r²SCAN": 0.06, "RPBE": 0.04}], "agreement": {"margin": 0.05, "all methods": {"on_each_member's_sign": {"agree": 1, "disagree": 0, "too_close_to_tell": 1}, "on_each_pair's_order": {"agree": 1, "disagree": 0}}, "HISS against HSE06": {"on_each_member's_sign": {"agree": 2, "disagree": 0}, "on_each_pair's_order": {"agree": 1, "disagree": 0}, "mean_difference": 0.065, "mean_absolute_difference_as_percent_of_the_mean_size": 30.2, "mean_absolute_difference_in_changes_between_members_as_percent_of_their_mean_size": 21.7}, "r²SCAN against HSE06": {"on_each_member's_sign": {"agree": 2, "disagree": 0}, "on_each_pair's_order": {"agree": 1, "disagree": 0}, "mean_difference": -0.045, "mean_absolute_difference_as_percent_of_the_mean_size": 20.9, "mean_absolute_difference_in_changes_between_members_as_percent_of_their_mean_size": 4.3}, "RPBE against HSE06": {"on_each_member's_sign": {"agree": 1, "disagree": 0, "too_close_to_tell": 1}, "on_each_pair's_order": {"agree": 1, "disagree": 0}, "mean_difference": -0.09, "mean_absolute_difference_as_percent_of_the_mean_size": 41.9, "mean_absolute_difference_in_changes_between_members_as_percent_of_their_mean_size": 26.1}}}, {"quantity": "the reaction energy, in eV", "methods_and_checks": ["Plane-wave PAW DFT, with waves that fade out about a cutoff of 510 eV and end at 561, the one k-point (¼, ¼, ¼) and 0.01 eV of Gaussian smearing. A learned potential proposed each route, and r²SCAN and HSE06 each relaxed its ends and its elastic band, unless a member's note says otherwise. The other hybrids are single points on HSE06's path, and the other functionals on r²SCAN's. Each member has its own lowest route, so the partner atoms can differ, as well as what the series changes. A route has a start and an end. Each is this route's own local minimum, with the reactants or the products side by side, and their lowest form can lie well under it. Against 10 measured activation energies of H₂'s reaction with dangling bonds and of the H's loss, with zero-point terms, HSE06 was 0.35 eV off on average (16% of their size). That missed our marks, but beat predicting no change between like cases. The others' mean misses were: HISS 0.36 eV (17%), r²SCAN 0.39 eV (18%). At the Si and Ge of a channel, its barriers counted from H₂ in the gas were on average 0.33 eV too low (21%), and its energies to free an H atom 0.48 eV too high (18%). Some of the measured barriers count from H₂ dissolved in the oxide, which could move that first error by 0.1 eV (6%) either way. Those are all in Si, SiGe, SiC or SiO₂, and no other material's, passivant's or step's energy was checked."], "members": [{"member": "0%: a dangling bond on Ga, backed by three N, with GaN", "HSE06": 1.32, "HISS": 1.54, "r²SCAN": 1.29, "RPBE": 1.08}, {"member": "25%: a dangling bond on Al, backed by three N, with Al₀.₂₅Ga₀.₇₅N", "HSE06": 2.16, "HISS": 2.46, "r²SCAN": 2.19, "RPBE": 1.92}], "agreement": {"margin": 0.05, "all methods": {"on_each_member's_sign": {"agree": 2, "disagree": 0}, "on_each_pair's_order": {"agree": 1, "disagree": 0}}, "HISS against HSE06": {"on_each_member's_sign": {"agree": 2, "disagree": 0}, "on_each_pair's_order": {"agree": 1, "disagree": 0}, "mean_difference": 0.26, "mean_absolute_difference_as_percent_of_the_mean_size": 14.9, "mean_absolute_difference_in_changes_between_members_as_percent_of_their_mean_size": 9.5}, "r²SCAN against HSE06": {"on_each_member's_sign": {"agree": 2, "disagree": 0}, "on_each_pair's_order": {"agree": 1, "disagree": 0}, "mean_difference": 0.0, "mean_absolute_difference_as_percent_of_the_mean_size": 1.7, "mean_absolute_difference_in_changes_between_members_as_percent_of_their_mean_size": 7.1}, "RPBE against HSE06": {"on_each_member's_sign": {"agree": 2, "disagree": 0}, "on_each_pair's_order": {"agree": 1, "disagree": 0}, "mean_difference": -0.24, "mean_absolute_difference_as_percent_of_the_mean_size": 13.8, "mean_absolute_difference_in_changes_between_members_as_percent_of_their_mean_size": 0.0}}}, {"quantity": "the top's height over the separated reactants, with the site neutral, any molecule in the gas and any carrier at the band edge of the material that each member names, in eV", "methods_and_checks": ["Plane-wave PAW DFT, with waves that fade out about a cutoff of 510 eV and end at 561, the one k-point (¼, ¼, ¼) and 0.01 eV of Gaussian smearing. A learned potential proposed each route, and r²SCAN and HSE06 each relaxed its ends and its elastic band, unless a member's note says otherwise. The other hybrids are single points on HSE06's path, and the other functionals on r²SCAN's. Each member has its own lowest route, so the partner atoms can differ, as well as what the series changes. A route has a start and an end. Each is this route's own local minimum, with the reactants or the products side by side, and their lowest form can lie well under it. Against 10 measured activation energies of H₂'s reaction with dangling bonds and of the H's loss, with zero-point terms, HSE06 was 0.35 eV off on average (16% of their size). That missed our marks, but beat predicting no change between like cases. The others' mean misses were: HISS 0.36 eV (17%), r²SCAN 0.39 eV (18%). At the Si and Ge of a channel, its barriers counted from H₂ in the gas were on average 0.33 eV too low (21%), and its energies to free an H atom 0.48 eV too high (18%). Some of the measured barriers count from H₂ dissolved in the oxide, which could move that first error by 0.1 eV (6%) either way. Those are all in Si, SiGe, SiC or SiO₂, and no other material's, passivant's or step's energy was checked."], "members": [{"member": "0%: a dangling bond on Ga, backed by three N, with GaN", "HSE06": 1.65, "HISS": 1.96, "r²SCAN": 1.57, "RPBE": 1.28}, {"member": "25%: a dangling bond on Al, backed by three N, with Al₀.₂₅Ga₀.₇₅N", "HSE06": 2.26, "HISS": 2.6, "r²SCAN": 2.25, "RPBE": 1.96}], "agreement": {"margin": 0.05, "all methods": {"on_each_member's_sign": {"agree": 2, "disagree": 0}, "on_each_pair's_order": {"agree": 1, "disagree": 0}}, "HISS against HSE06": {"on_each_member's_sign": {"agree": 2, "disagree": 0}, "on_each_pair's_order": {"agree": 1, "disagree": 0}, "mean_difference": 0.325, "mean_absolute_difference_as_percent_of_the_mean_size": 16.6, "mean_absolute_difference_in_changes_between_members_as_percent_of_their_mean_size": 4.9}, "r²SCAN against HSE06": {"on_each_member's_sign": {"agree": 2, "disagree": 0}, "on_each_pair's_order": {"agree": 1, "disagree": 0}, "mean_difference": -0.045, "mean_absolute_difference_as_percent_of_the_mean_size": 2.3, "mean_absolute_difference_in_changes_between_members_as_percent_of_their_mean_size": 11.5}, "RPBE against HSE06": {"on_each_member's_sign": {"agree": 2, "disagree": 0}, "on_each_pair's_order": {"agree": 1, "disagree": 0}, "mean_difference": -0.335, "mean_absolute_difference_as_percent_of_the_mean_size": 17.1, "mean_absolute_difference_in_changes_between_members_as_percent_of_their_mean_size": 11.5}}}]}